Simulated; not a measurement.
{"material": "amorphous Si₅₂Ge₃₄Al₁₄ oxide", "family": "silicate glasses and oxynitrides", "design": {"base": "Si", "second": "Ge", "second_percent": 34, "third": "Al", "third_percent": 14, "fourth": null, "fourth_percent": 0, "nitrogen": 0}, "nominal_atomic_percent": {"Al": 4.78, "Ge": 11.6, "O": 65.87, "Si": 17.75}, "method": "One cell of this glass, which learned potentials quenched from the melt and DFT then relaxed. One cell's values scatter about the glass's. Springs kept the hot anions from pairing. So fast a quench leaves more disorder than a real glass has, and the composition may really crystallise or unmix. VASP then calculated the cells in r²SCAN+rVV10 at one k-point, without spin. A cell counts as relaxed if no force is over 0.15 eV/Å. A learned potential proposes how the ions follow a strain or a field, and directions in which it slides are pinned. That can leave one cell's modulus a fifth too high. The moduli are Voigt's averages, an upper bound. Neighbours are counted within 1.32 times the cation's usual distance to its three nearest anions, and their means are over the cations. The mean bond length averages each kind of bond's median. The formation energy is from the elements' crystals and molecules, whose runs had their own cutoff and k-meshes, with no correction. The electrons' responses are plain r²SCAN's. The spectrum is of independent electrons on a finer mesh, with the empty bands raised by HSE06's shift. Tauc's line is fitted where α is 30,000 to 200,000 per cm, and no gap is given where it ends well below the cells' lowest transitions. The index is at 633 nm, from ε∞ in a finite field, with that spectrum's dispersion.", "check_against_measurements": {"summary": "Against measurements on dense films and bulk glasses of oxides and oxynitrides, this method's mean error, and its root-mean-square error in a change, were: density 1% low and 5% (45 cases); Young's modulus 18% low and 21% (29 cases); index 1% high and 3% (34 cases); dielectric constant κ 3% low and 37% (76 cases); Tauc gap 13% low and 23% (31 cases, and 1 with no value). Over amorphous materials of all sorts, they were 1% high and 2% for 50 bond lengths, and 1% high and 13% for 53 coordination numbers. No formation energy or thermal conductivity was compared.", "properties": {"density": {"bar": "met", "least_change_taken_as_resolved": "12%"}, "Young's modulus": {"bar": "missed, with an error in a change of 21% (23% among films), against a bar of 11% and 64% for predicting no change", "least_change_taken_as_resolved": "26%"}, "refractive index": {"bar": "missed, with an error in a change of 4.1% among films, against a bar of 3.5% and 19% for predicting no change", "least_change_taken_as_resolved": "7%"}, "dielectric constant κ": {"bar": "missed, with an error in a change of 37% (45% among films), against a bar of 15% and 90% for predicting no change", "least_change_taken_as_resolved": "45%"}, "Tauc gap": {"bar": "missed, with an error in a change of 23%, against a bar of 9% and 39% for predicting no change", "least_change_taken_as_resolved": "26%"}, "mean bond length": {"bar": "missed, with an error in a change of 2.7% among films, against a bar of 2% and 22% for predicting no change", "least_change_taken_as_resolved": "4%"}, "mean coordination number": {"bar": "missed, with an error in a change of 13% (15% among films), against a bar of 10% and 69% for predicting no change", "least_change_taken_as_resolved": "17%"}}}, "atoms_in_the_cell": {"Al": 4, "Ge": 12, "O": 66, "Si": 18}, "density_g_per_cm3": 2.75, "youngs_modulus_gpa": 53.465, "mean_coordination": 4.0, "mean_bond_length_angstrom": 1.678, "formation_energy_ev_per_atom": -2.517, "static_dielectric_constant": 4.614, "refractive_index": 1.524, "tauc_gap_ev": 5.218, "bulk_modulus_gpa": 28.911, "shear_modulus_gpa": 22.431, "electronic_dielectric_constant": 2.291, "hse06_gap_between_levels_at_gamma_ev": 5.052, "failures": [], "structure_from_the_learned_potential": {"cubic_cell_side_angstrom": 11.574, "positions_angstrom": {"Al": [[3.116, 0.858, 0.539], [5.31, 11.079, 8.774], [10.507, 4.546, 10.852], [0.975, 8.989, 4.885]], "Ge": [[8.655, 6.302, 5.427], [3.813, 6.842, 10.463], [7.573, 3.898, 10.555], [8.795, 1.51, 0.341], [10.826, 5.821, 7.898], [8.079, 8.464, 2.935], [7.274, 8.873, 7.959], [0.909, 10.431, 11.077], [11.472, 2.098, 4.764], [0.302, 1.715, 11.568], [1.678, 4.137, 6.363], [5.048, 2.46, 10.096]], "O": [[5.911, 7.946, 7.303], [0.162, 4.655, 6.99], [0.773, 9.655, 3.332], [10.525, 9.458, 8.253], [7.747, 3.172, 8.976], [0.057, 10.058, 0.944], [4.814, 9.151, 0.898], [2.238, 10.176, 5.501], [8.481, 8.878, 6.711], [6.873, 5.815, 8.397], [3.406, 8.521, 10.298], [0.641, 8.983, 10.19], [10.831, 3.102, 3.482], [0.536, 0.395, 10.347], [5.947, 1.266, 8.982], [10.192, 2.002, 5.939], [4.007, 10.637, 7.741], [8.328, 10.22, 2.976], [3.185, 5.937, 9.136], [2.494, 5.107, 5.186], [8.139, 1.197, 7.37], [4.255, 9.916, 3.305], [0.045, 5.497, 4.32], [8.277, 0.947, 10.278], [1.765, 7.5, 4.719], [4.709, 5.522, 7.037], [6.36, 8.321, 2.969], [8.641, 7.6, 1.506], [4.995, 10.691, 10.408], [3.195, 6.133, 0.344], [2.688, 10.69, 11.535], [11.105, 7.668, 2.128], [6.954, 6.062, 5.736], [8.961, 3.335, 11.524], [1.377, 2.699, 5.45], [7.746, 5.594, 10.785], [1.584, 9.543, 7.892], [1.92, 8.204, 1.363], [0.691, 0.574, 4.36], [9.849, 5.321, 2.36], [5.547, 6.852, 10.494], [8.323, 0.817, 4.545], [10.157, 4.94, 9.209], [1.615, 1.497, 1.075], [7.897, 1.013, 1.769], [4.244, 0.564, 1.774], [8.841, 7.614, 4.27], [11.096, 8.87, 5.803], [4.872, 3.897, 9.158], [10.404, 1.127, 0.777], [2.122, 0.552, 6.75], [6.839, 10.493, 8.256], [7.718, 8.04, 9.47], [0.129, 3.312, 10.987], [9.78, 11.062, 6.28], [3.478, 0.619, 4.311], [1.975, 5.806, 2.641], [9.159, 4.761, 4.777], [2.786, 3.785, 7.645], [4.053, 7.328, 2.593], [3.668, 1.719, 10.697], [9.546, 6.5, 6.917], [10.472, 6.081, 0.063], [6.097, 0.158, 3.53], [6.241, 2.996, 11.286], [0.33, 7.153, 8.336]], "Si": [[6.098, 6.337, 7.061], [10.38, 4.662, 3.719], [2.543, 10.582, 7.148], [7.682, 0.141, 3.186], [3.889, 4.791, 8.228], [0.357, 8.741, 8.619], [2.112, 0.295, 5.11], [4.889, 8.692, 2.46], [1.579, 6.022, 4.207], [6.974, 6.636, 9.79], [7.643, 1.549, 8.863], [10.015, 6.677, 1.468], [9.036, 0.871, 6.02], [0.561, 8.9, 1.971], [9.979, 9.53, 6.714], [4.034, 9.716, 11.191], [4.514, 11.523, 3.218], [2.766, 6.864, 1.73]]}}, "structure_relaxed_by_dft": {"cubic_cell_side_angstrom": 11.534, "positions_angstrom": {"Al": [[3.097, 0.855, 0.563], [5.301, 11.057, 8.753], [10.473, 4.528, 10.82], [0.99, 8.965, 4.857]], "Ge": [[8.628, 6.276, 5.397], [3.793, 6.826, 10.406], [7.547, 3.912, 10.526], [8.76, 1.516, 0.34], [10.788, 5.763, 7.864], [8.056, 8.438, 2.911], [7.257, 8.858, 7.925], [0.897, 10.386, 11.028], [11.421, 2.075, 4.721], [0.306, 1.711, 11.533], [1.686, 4.081, 6.331], [5.026, 2.462, 10.09]], "O": [[5.879, 7.934, 7.29], [0.165, 4.577, 6.972], [0.822, 9.638, 3.305], [10.48, 9.391, 8.223], [7.711, 3.185, 8.946], [0.028, 10.019, 0.93], [4.784, 9.101, 0.905], [2.239, 10.146, 5.492], [8.446, 8.844, 6.654], [6.881, 5.809, 8.36], [3.393, 8.509, 10.24], [0.64, 8.92, 10.161], [10.779, 3.072, 3.434], [0.538, 0.396, 10.297], [5.915, 1.282, 8.954], [10.171, 2.018, 5.93], [3.996, 10.61, 7.729], [8.306, 10.192, 2.96], [3.141, 5.919, 9.086], [2.491, 5.072, 5.161], [8.098, 1.217, 7.335], [4.232, 9.88, 3.317], [0.031, 5.45, 4.314], [8.247, 0.951, 10.236], [1.748, 7.458, 4.697], [4.696, 5.5, 7.017], [6.337, 8.286, 2.967], [8.611, 7.587, 1.472], [4.997, 10.665, 10.388], [3.211, 6.11, 0.338], [2.673, 10.656, 11.503], [11.06, 7.648, 2.154], [6.923, 6.062, 5.7], [8.95, 3.342, 11.481], [1.396, 2.655, 5.383], [7.722, 5.606, 10.777], [1.577, 9.496, 7.874], [1.904, 8.165, 1.331], [0.665, 0.538, 4.347], [9.8, 5.303, 2.336], [5.526, 6.847, 10.427], [8.315, 0.826, 4.529], [10.095, 4.908, 9.179], [1.596, 1.481, 1.108], [7.852, 1.026, 1.767], [4.237, 0.557, 1.78], [8.831, 7.581, 4.233], [11.067, 8.855, 5.76], [4.858, 3.913, 9.165], [10.365, 1.12, 0.78], [2.088, 0.552, 6.754], [6.827, 10.482, 8.223], [7.717, 8.04, 9.439], [0.15, 3.309, 10.945], [9.756, 11.039, 6.286], [3.468, 0.635, 4.321], [1.943, 5.765, 2.614], [9.107, 4.719, 4.755], [2.799, 3.73, 7.611], [4.018, 7.293, 2.609], [3.636, 1.721, 10.68], [9.533, 6.481, 6.878], [10.466, 6.075, 0.051], [6.08, 0.156, 3.551], [6.228, 2.996, 11.274], [0.347, 7.094, 8.285]], "Si": [[6.077, 6.327, 7.036], [10.325, 4.629, 3.69], [2.532, 10.541, 7.137], [7.658, 0.152, 3.181], [3.871, 4.768, 8.202], [0.356, 8.678, 8.59], [2.093, 0.318, 5.109], [4.861, 8.653, 2.471], [1.563, 5.98, 4.186], [6.97, 6.636, 9.754], [7.61, 1.563, 8.829], [9.983, 6.663, 1.452], [9.012, 0.885, 6.007], [0.559, 8.873, 1.958], [9.946, 9.497, 6.68], [4.02, 9.689, 11.157], [4.5, 11.487, 3.23], [2.749, 6.827, 1.718]]}}, "run_times": ["melt and quench on the learned potential PET-MAD-S 1.6 (with VASP's single points, to correct its pressure), 6 runs (99 to 102 atoms): 4,129 to 6,380 s each on 4 vCPUs (AMD EPYC, Intel Xeon).", "r²SCAN+rVV10 relaxation in VASP, 6 runs (99 to 102 atoms): 638 to 4,303 s each on 16 vCPUs (AMD EPYC, Intel Xeon).", "r²SCAN response to a field in VASP, 4 runs (99 to 100 atoms): 1,076 to 2,387 s each on 16 vCPUs (AMD EPYC, Intel Xeon).", "r²SCAN response to a field in VASP (again, by damped steps, as the Born charges had missed their sum rule), 2 runs (100 atoms): 2,668 to 7,215 s each on 16 vCPUs (AMD EPYC).", "r²SCAN+rVV10 force constants in VASP, 4 runs (99 to 100 atoms): 1,244 to 1,796 s each on 16 vCPUs (AMD EPYC).", "r²SCAN+rVV10 elastic constants in VASP, 5 runs (99 to 102 atoms): 1,413 to 3,237 s each on 16 vCPUs (AMD EPYC, Intel Xeon).", "HSE06 levels in VASP, 4 runs (99 to 100 atoms): 159 to 360 s each on 16 vCPUs (AMD EPYC, Intel Xeon).", "r²SCAN optical spectrum in VASP, 4 runs (99 to 100 atoms): 449 to 1,017 s each on 16 vCPUs (AMD EPYC, Intel Xeon).", "r²SCAN+rVV10 elastic constants in VASP, with no result: 2,409 s on 16 vCPUs (Intel Xeon)."]}